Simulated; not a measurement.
{"formula": "MgIr2Ga", "space_group": "P4/mmm", "property": "optical response and colour of a metal", "method": {"name": "r²SCAN", "program": "dft", "known_error": "In our tests on 21 metals, its reflectance near 633 nm missed the measured one by 4 percentage points in the median, but by 19 to 28 in copper, TiN and AuAl₂, and in an earlier test by 38 in VN."}, "notes": ["The spectrum is that of independent particles, without local fields or spin–orbit coupling. The free electrons' damping isn't calculated, but taken as 0.1 eV. The transitions between bands are smeared by 0.1 eV, and their lifetimes, which would smooth peaks and dips, are left out.", "A reflectance is a flat surface's at normal incidence, and the colour is that of its mirror reflection in daylight. They and ε are means over polarisations. The film is free-standing and has that mean ε, and the sunlight is AM1.5G. The sphere is far smaller than the wavelength, and a value for a range is a mean over photon energy. The dip is the lowest clear local minimum from 390 to 750 nm, and its place is only rough.", "The lowest plasmon is taken as the first energy at which ε₁ rises through zero with an ε₂ under 2, or under 5 if that zero is sharp. The strongest peak of energy loss can lie far higher. Over 8 eV ε₁ often grazes zero, so the plasmon can be many eV wide, and another zero could have counted. Its energy hasn't been tested against measurement."], "structure": {"cell": {"a": 4.291, "c": 3.053}, "sites": [["Mg", "1a", 0, 0, 0], ["Ir", "2e", 0, 0.5, 0.5], ["Ga", "1c", 0.5, 0.5, 0]], "relaxed_in": "r²SCAN", "starting_structure": "a calculated one from the Open Quantum Materials Database"}, "values": {"unscreened_plasma_energy_of_free_electrons_eV": 6.91, "polarisation_of_plasmon_and_onset": "none, as they are those of the mean ε", "lowest_plasmon_eV": 19.68, "interband_onset_eV": null, "reflectance_percent": {"450 nm": 45, "550 nm": 45, "633 nm": 41, "650 nm": 40}, "permittivity_at_633_nm": {"ε1": 2.6, "ε2": 12}, "dip_in_reflectance": {"wavelength_nm": 670, "reflectance_percent": 40}, "interband_ε2": {"0.5 eV": 36, "0.75 eV": 11, "1 eV": 5.7, "1.25 eV": 6.0, "1.5 eV": 7.0, "2 eV": 12, "3 eV": 13, "5 eV": 6.3}, "colour_CIELAB": {"L*": 72, "a*": -2, "b*": -2, "C*": 3}, "sunlight_absorbed_by_an_opaque_piece_percent": 39, "daylight_through_a_10_nm_film_percent": 32, "width_of_hyperbolic_range_eV": 0.0, "absorption_of_a_small_sphere_in_water_um2_per_um3": {"400 to 700 nm": 17, "700 to 1350 nm": 9.5}, "mean_interband_ε2_from_800_to_2500_nm": 10}, "ground_state": {"method": "r²SCAN", "program": "dft", "energy_above_hull_meV_per_atom": 0, "magnetic_order": "none"}, "notes_on_the_results": {"notes": ["The free electrons' plasma energy is 6.91 eV (6.9 across c and 7.0 along c). The mean ε₁ first rises through zero at 1.76 eV, but with an ε₂ of 9.5 that is too damped to count as a plasmon. The lowest zero that is sharp, or has little loss, is the plasmon at 19.68 eV.", "Up to 8 eV, the mean ε₂ of the transitions between bands has local peaks of 14 at 2.4 eV and 8.4 at 6.6 eV. It is already over 1 at 0.3 eV, the lowest energy that is looked at, so no onset is given. A clear window, in which it stays under 1 just above the plasmon, is looked for only where the plasmon lies under 5 eV.", "At 633 nm, depending on the polarisation, it reflects 44% across c and 35% along c, a contrast of 9 points.", "Between 0.5 and 5 eV, a small sphere of it in water absorbs with its most prominent peak at 1.64 eV, where its cross-section for each volume is 21 μm² per μm³ and ε is −3.9 + 6.9i for the polarisation that absorbs most. By 5 eV that cross-section has risen further, to 53. The sphere's plasmon needs ε₁ near −3.5 and a small ε₂.", "From 4.13 eV to 4.56 eV, ε₁ is negative for one polarisation and positive for another, and that is the widest of several such stretches. But to count as hyperbolic it has to be larger in size than ε₂ in both, and no such range is 0.05 eV wide. Within that stretch it comes nearest at 4.28 eV, where ε is 0.22 + 7.9i across c and −0.73 + 7.8i along c."]}, "run_times": {"this_property": ["r²SCAN single point with independent-particle optics (4 atoms, 980 k-points, 490-point k-mesh for the optics, 58 bands, k·p interpolation between the k-points): 35 s on 4 vCPUs (AMD EPYC)."]}}